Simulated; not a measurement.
{"formula": "Cd3BeS4", "space_group": "I-42m", "property": "Seebeck coefficient against doping and temperature", "of": {"carriers": "holes"}, "method": {"name": "Boltzmann equation at a constant relaxation time, on HSE06's bands with spin–orbit coupling, as our own script fitted them to its levels and r²SCAN's", "program": "The DFT code and BoltzTraP2 26.3.1", "known_error": "In our only tests with gaps over 1 eV in r²SCAN, on three oxides and TiCoSb, whose gaps reach 2.2 eV, it fell short of all 14 measured coefficients, typically by a third."}, "notes": ["BoltzTraP2 interpolated the bands from 156 k-points that symmetry leaves distinct, and misses further points near the edges by about 1 meV.", "Each mass is that of one parabolic band with as many holes and the same conductivity or Seebeck coefficient.", "The values without an axis are for grains of all orientations side by side.", "While one sign of carrier conducts, the coefficient depends on how the relaxation time changes with energy, and not on its length. The second set of values has scattering in proportion to the density of states, which in doped crystals missed measurements by more, nearly always falling short, and sometimes had the wrong sign.", "Doping only moves the Fermi level in the static crystal's bands, which is crude at 10²¹ per cm³. Phonon drag and polarons are left out, and whether the crystal can be so doped or so heated isn't calculated.", "The remaining notes are on the crystal's structure and ground state.", "The gap in r²SCAN is typically 20 to 30% too narrow, by our tests."], "caution": "Some of these results are doubtful; see the notes after them.", "structure": {"cell": {"a": 5.634, "c": 11.119}, "sites": [["Cd", "2a", 0, 0, 0], ["Cd", "4d", 0, 0.5, 0.25], ["Be", "2b", 0, 0, 0.5], ["S", "8i", 0.2186, 0.2186, 0.3887]], "relaxed_in": "r²SCAN", "starting_structure": "a calculated one from the Alexandria database"}, "values": {"net_doping_per_cm3": [1e+18, 1e+19, 1e+20, 1e+21], "seebeck_coefficient_microvolt_per_K": {"300 K": [549, 356, 190, 80], "600 K": [690, 492, 302, 142], "900 K": [758, 560, 364, 183]}, "seebeck_coefficient_with_scattering_by_density_of_states_microvolt_per_K": {"300 K": [419, 232, 96, 41], "600 K": [569, 373, 194, 74], "900 K": [652, 455, 264, 108]}, "seebeck_coefficient_by_axis_microvolt_per_K": {"a": {"300 K": [545, 352, 185, 80], "600 K": [686, 488, 299, 143], "900 K": [757, 559, 363, 184]}, "c": {"300 K": [558, 364, 199, 81], "600 K": [697, 499, 308, 140], "900 K": [760, 562, 366, 182]}}, "conductivity_over_relaxation_time_1e18_per_ohm_m_s": {"300 K": [0.03, 0.3, 2.8, 26], "600 K": [0.027, 0.27, 2.7, 25], "900 K": [0.025, 0.25, 2.5, 23]}, "conductivity_over_relaxation_time_by_axis_1e18_per_ohm_m_s": {"a": {"300 K": [0.03, 0.3, 2.8, 24], "600 K": [0.026, 0.26, 2.5, 24], "900 K": [0.023, 0.23, 2.3, 22]}, "c": {"300 K": [0.03, 0.3, 2.9, 30], "600 K": [0.029, 0.29, 2.9, 28], "900 K": [0.027, 0.27, 2.7, 26]}}, "fermi_level_below_the_valence_band_top_eV": {"300 K": [-0.08, -0.02, 0.05, 0.19], "600 K": [-0.25, -0.13, -0.01, 0.16], "900 K": [-0.45, -0.27, -0.09, 0.13]}, "conductivity_mass_in_electron_masses": {"300 K": [0.94, 0.95, 1.0, 1.1], "600 K": [1.0, 1.0, 1.1, 1.1], "900 K": [1.1, 1.1, 1.1, 1.2]}, "seebeck_mass_in_electron_masses": {"300 K": [1.5, 1.6, 1.9, 2.8], "600 K": [2.3, 2.3, 2.4, 2.8], "900 K": [2.6, 2.6, 2.6, 2.8]}, "highest_power_factor_over_relaxation_time_1e10_W_per_m_K2_s": {"300 K": 17, "600 K": 51, "900 K": 78}, "doping_at_that_power_factor_per_cm3": {"300 K": 9e+20, "600 K": 1e+21, "900 K": 1e+21}, "seebeck_coefficient_at_that_power_factor_microvolt_per_K": {"300 K": 83, "600 K": 142, "900 K": 183}, "with_a_coefficient_of_at_least_100_microvolt_per_K": {"highest_power_factor_over_relaxation_time_1e10_W_per_m_K2_s": {"300 K": 16}, "doping_at_that_power_factor_per_cm3": {"300 K": 6e+20}, "seebeck_coefficient_at_that_power_factor_microvolt_per_K": {"300 K": 101}}, "gap_of_these_bands_eV": 2.68}, "ground_state": {"method": "r²SCAN", "program": "dft", "energy_above_hull_meV_per_atom": 32, "magnetic_order": "none"}, "notes_on_the_results": {"notes": ["The bands are r²SCAN's, corrected by a fit to HSE06's own levels at 44 k-points. Near the edges the fit misses a point that is left out of it by about 2 meV, on average.", "The bands have a gap of 2.68 eV, against a gap of 2.13 eV in r²SCAN with spin–orbit coupling.", "Within 0.3 eV of their top, the valence bands have maxima at Γ (one valley), at Γ (one valley, 0.04 eV lower) and at Γ (one valley, 0.15 eV lower).", "The highest power factor is sought among the dopings of 10¹⁷ to 10²¹ per cm³ that give the coefficient the carriers' own sign, and leave the Fermi level within 0.5 eV of the gap. At 600 and 900 K it is still rising at one of those limits. At 300 K its coefficient is under 100 μV/K in size, so the carriers' own conduction of heat would leave a poor thermoelectric."]}, "run_times": {"this_property": ["r²SCAN+SOC single point with band energies, 3 runs (8 atoms, 75 k-points): from 10 s (bands at 30 k-points) to 17 s (bands at 66 k-points) on 16 vCPUs (AMD EPYC), summing to 43 s.", "r²SCAN+SOC single point with band energies (8 atoms, 75 k-points, bands at 6 k-points): 15 s on 4 vCPUs (AMD EPYC).", "Gaussian-process model of a hybrid's correction to the bands, 3 runs: 2 s each on 4 vCPUs (AMD EPYC), summing to 6 s.", "HSE06+SOC single point with band energies, 2 runs (8 atoms, 3×3×3 k-mesh, light settings): 80 s (bands at 17 k-points) and 94 s (bands at 21 k-points) on 16 vCPUs (AMD EPYC).", "BoltzTraP2, band interpolation and Boltzmann transport (8 atoms, 12 bands, 156 irreducible k-points): 6 s on 4 vCPUs (AMD EPYC).", "BoltzTraP2, band interpolation and search for valleys (8 atoms, 12 bands, 156 irreducible k-points): 3 s on 4 vCPUs (AMD EPYC).", "Together these used 60 vCPU-minutes."]}}